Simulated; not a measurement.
{"formula": "BaCuTe2O7", "space_group": "Ama2", "property": "band gap", "method": {"name": "HSE06, without phonons or spin–orbit coupling, but for the values that name the coupling", "program": "dft", "known_error": "In our tests on nine magnetic oxides of copper, HSE06's gap was always wider than the measured one, by 1.4 eV on average."}, "notes": ["Whether the gap is direct is judged in the zone of the magnetic cell, which is twice as large as the crystal's primitive cell and folds its bands.", "Excitations within a partly filled d shell can absorb light far below this gap.", "That is with the moments along c, and is only an estimate, since a magnet's band edges may be other states in the two methods.", "The remaining notes are on the crystal's structure and ground state.", "r²SCAN can choose the wrong magnetic order, or give one to a crystal that really has none."], "values": {"band_gap_eV": 3.65, "gap_type": "indirect", "least_direct_gap_eV": 3.75, "band_gap_with_spin_orbit_eV": 3.64, "sizes_of_the_largest_moments_within_atomic_spheres_μB": {"Cu": 0.75}}, "structure": {"cell": {"a": 5.492, "b": 15.6, "c": 7.226}, "sites": [["Ba", "4b", 0.25, 0.2094, 0], ["Cu", "4b", 0.25, 0.1317, 0.4908], ["Te", "4b", 0.25, 0.4224, 0.7407], ["Te", "4b", 0.25, 0.4289, 0.2448], ["O", "4a", 0, 0, 0.1331], ["O", "4b", 0.25, 0.3665, 0.4991], ["O", "4b", 0.25, 0.4811, 0.9738], ["O", "8c", 0.0023, 0.3435, 0.8109], ["O", "8c", 0.0073, 0.1449, 0.6879]], "relaxed_in": "r²SCAN", "starting_structure": "a measured one from the Crystallography Open Database"}, "ground_state": {"method": "r²SCAN", "program": "dft", "energy_above_hull_meV_per_atom": 0, "band_gap_eV": 1.68, "band_gap_with_spin_orbit_eV": 1.67, "magnetic_order": "antiferromagnetic"}, "notes_on_the_results": {"notes": ["The gap with spin–orbit coupling is HSE06's, less the 0.01 eV that the coupling takes from the gap in r²SCAN on this structure."]}, "run_times": {"this_property": ["HSE06 single point with band energies (44 atoms, 18 k-points, bands at 3 k-points, spin-polarised): 2.6 min on 32 vCPUs (AMD EPYC)."]}}